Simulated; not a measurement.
{"formula": "Sc3CoRu2", "space_group": "Cmmm", "property": "magnetic ground state among collinear orders", "method": {"name": "r²SCAN", "program": "dft", "known_error": "On metals of V to Ni other than oxides and halides in our tests, it told rightly whether a magnet has a net moment or is an antiferromagnet in 82 of 96, made strong magnets' net moments 14% too large on average, and gave moments to 13 of 22 that have no magnetic order. Its competing phases and elements may have used any of our builds. Put on one zero, their energies agreed within 0.13 meV per atom in nine of ten, but about one magnetic run in fifty ended in another state."}, "notes": ["The moments are spins alone, and a site's is that within a sphere whose radius is about 0.4 of its atom's shortest bond.", "A label such as Sc1 counts that element's sites, in the structure's order.", "r²SCAN puts the magnetic metals Cr, Fe and Co too low in energy beside many of their compounds, so one that has been made can seem unstable, most of all where that element is among its competing phases.", "Plain r²SCAN's moments in the antiferromagnetic metals that we tested were about right where the measured ones are large, but 1 to 2 μB too high where those are about 2 μB or less. Plain r²SCAN also gives moments, small or large, to many metals that have no magnetic order."], "caution": "Some of these results are doubtful; see the notes after them.", "structure": {"cell": {"a": 4.482, "b": 13.464, "c": 3.199}, "sites": [["Sc", "2a", 0, 0, 0], ["Sc", "4i", 0, 0.3334, 0], ["Co", "2c", 0.5, 0, 0.5], ["Ru", "4j", 0, 0.165, 0.5]], "relaxed_in": "r²SCAN", "starting_structure": "a calculated one from the Alexandria database"}, "values": {"magnetic_order": "antiferromagnetic", "kind_of_order_is_decided_in_this_method": true, "net_moment_μB_per_formula_unit": 0.0, "site_moments_μB": {"Sc1": [0.22, -0.22], "Sc2": [0.11, -0.11], "Co": [1.21, -1.21], "Ru": [0.08, -0.08]}, "list_of_orders": [{"order": "the ground state's order (spins opposed in none of the Co–Co pairs at 3.20 Å, none at 4.49 Å and all at 7.07 Å)", "energy_meV_per_magnetic_atom": -70}, {"order": "spins opposed in none of the Co–Co pairs at 3.20 Å, all at 4.49 Å and half at 7.07 Å", "energy_meV_per_magnetic_atom": -38}, {"order": "spins opposed in all of the Co–Co pairs at 3.20 Å, none at 4.49 Å and all at 7.07 Å", "energy_meV_per_magnetic_atom": -17.7}, {"order": "parallel spins", "energy_meV_per_magnetic_atom": 0}]}, "ground_state": {"method": "r²SCAN", "program": "dft", "energy_above_hull_meV_per_atom": 10}, "notes_on_the_results": {"notes": ["By their coarse meshes of k-points, the list's energies can be several meV off.", "Spins are parallel out to 6.40 Å, and opposed in all of the Co–Co pairs at 7.09 Å and in all at 7.78 Å. The spins form alternating (010) layers, 6.7 Å apart.", "This is the lowest state found from nine collinear starts. The list's distances and energies, per Co, are from rougher runs with fewer k-points, on the structure relaxed from parallel spins. With the two compared states relaxed and with the full k-points, this state lies 79 meV per Co below parallel spins. The list leaves out further states, from +4.0 up."]}}